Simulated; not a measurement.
{"formula": "BaSr3Zr4Se12", "space_group": "Pm", "property": "band gap under pressure", "method": {"name": "r²SCAN+rVV10, from cells of slightly less and more volume with the shape and atoms relaxed, at 0 K", "program": "dft", "known_error": "In our tests of r²SCAN on nine mostly stiff crystals without moments, the gap's dE/d ln V was on average 1.0 eV from the measured one and its dE/dP 7 meV per GPa, though a soft crystal's error per GPa can be many times that."}, "caution": "Some of these results are doubtful; see the notes after them.", "structure": {"cell": {"a": 8.974, "b": 3.983, "c": 14.623, "beta": 90.08}, "sites": [["Ba", "1a", 0.0009, 0, 0.0008], ["Sr", "1a", 0.4959, 0, 0.8529], ["Sr", "1b", 0.3735, 0.5, 0.4988], ["Sr", "1b", 0.8696, 0.5, 0.3549], ["Zr", "1a", 0.2635, 0, 0.2401], ["Zr", "1a", 0.7625, 0, 0.6191], ["Zr", "1b", 0.105, 0.5, 0.7302], ["Zr", "1b", 0.5957, 0.5, 0.1191], ["Se", "1a", 0.1415, 0, 0.3991], ["Se", "1a", 0.2729, 0, 0.6601], ["Se", "1a", 0.4037, 0, 0.0711], ["Se", "1a", 0.6427, 0, 0.4583], ["Se", "1a", 0.7653, 0, 0.1889], ["Se", "1a", 0.9164, 0, 0.7822], ["Se", "1b", 0.0911, 0.5, 0.174], ["Se", "1b", 0.2327, 0.5, 0.8886], ["Se", "1b", 0.4542, 0.5, 0.2868], ["Se", "1b", 0.5945, 0.5, 0.6892], ["Se", "1b", 0.713, 0.5, 0.9582], ["Se", "1b", 0.9505, 0.5, 0.568]], "relaxed_in": "r²SCAN+rVV10", "starting_structure": "a calculated one from the Materials Project"}, "values": {"gap_slope_with_pressure_meV_per_GPa": null, "gap_slope_with_log_volume_eV": null, "least_direct_gap_slope_with_log_volume_eV": null, "hydrostatic_bulk_modulus_GPa": 51.3}, "ground_state": {"method": "r²SCAN+rVV10", "program": "dft", "energy_above_hull_meV_per_atom": 0, "band_gap_eV": 0.45, "magnetic_order": "none"}, "notes_on_the_results": {"notes": ["With 2% less and more volume (steps of 0.02 in ln V), and the shape and atoms relaxed, the pressure changes by +1.08 and −0.98 GPa, which is a bulk modulus of 51.3 GPa. Each 1% of volume changes a by 0.49%, b by 0.25% and c by 0.26%, and the angles too.", "The r²SCAN+rVV10 gap changes by −35 meV when squeezed and by +50 meV when stretched. Those make no single slope. The squeezed side alone gives a dE/d ln V of 1.76 eV and the stretched side 2.52, and neither counts as a result.", "The least direct gap changes by −35 meV when squeezed and by +50 meV when stretched. Those make no single slope. The squeezed side alone gives a dE/d ln V of 1.76 eV and the stretched side 2.52, and neither counts as a result.", "The remaining notes are on the crystal's structure and ground state.", "In r²SCAN+rVV10, a gap as narrow as this crystal's is often half the real one, or less."]}, "run_times": {"this_property": ["r²SCAN+rVV10 relaxation in a fixed cell, 7 runs (20 atoms, 84 k-points): from 47 s (5 steps) to 2.8 min (6 steps) on 16 vCPUs, summing to 12 min.", "r²SCAN+rVV10 single point with band energies, 3 runs (20 atoms, 48 k-points): from 15 s (bands at 44 k-points) to 34 s (bands at 46 k-points) on 16 vCPUs, summing to 67 s.", "Together these used 3.5 vCPU-hours."]}}